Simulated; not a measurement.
{"formula": "CaMnFeAs2", "space_group": "I-4m2", "property": "electric field gradients and quadrupole couplings", "method": {"name": "r²SCAN", "program": "dft", "known_error": "In our tests on 74 crystals, none a known magnet or with a U, 83 quadrupole couplings lay typically 10% from the measured ones, but small ones can be far off, and in four salts with nearly degenerate d orbitals Fe's Mössbauer splittings were mostly 1.6 to 3 times too large."}, "notes": ["The gradients are for atoms at rest. Vzz is the tensor's principal value of largest size. A coupling is the size of eQVzz/h, for the isotope's tabulated quadrupole moment Q (Stone, IAEA, INDC(NDS)-0833, 2021).", "The remaining notes are on the crystal's structure and ground state.", "r²SCAN puts the magnetic metals Cr, Fe and Co too low in energy beside many of their compounds, so one that has been made can seem unstable, most of all where that element is among its competing phases.", "r²SCAN can give a metal moments that are too large, or that the real one lacks, and can choose the wrong order."], "caution": "Some of these results are doubtful; see the notes after them.", "structure": {"cell": {"a": 3.917, "c": 12.66}, "sites": [["Ca", "2a", 0, 0, 0], ["Mn", "2c", 0, 0.5, 0.25], ["Fe", "2d", 0, 0.5, 0.75], ["As", "4e", 0, 0, 0.3693]], "relaxed_in": "r²SCAN", "starting_structure": "a calculated one from the Alexandria database"}, "values": {"sites": {"Ca": {"Vzz_1e21_V_per_m2": 0.99, "asymmetry": 0.88, "isotope": "43Ca", "quadrupole_coupling_size_MHz": 0.978, "highest_NQR_line_MHz": 0.192}, "Mn": {"Vzz_1e21_V_per_m2": 3.43, "asymmetry": 0.32, "isotope": "55Mn", "quadrupole_coupling_size_MHz": 27.4, "highest_NQR_line_MHz": 8.06}, "Fe": {"Vzz_1e21_V_per_m2": 6.78, "asymmetry": 0.65}, "As": {"Vzz_1e21_V_per_m2": -5.52, "asymmetry": 0.43, "isotope": "75As", "quadrupole_coupling_size_MHz": 41.5, "highest_NQR_line_MHz": 21.4}}}, "ground_state": {"method": "r²SCAN", "program": "dft", "energy_above_hull_meV_per_atom": 77, "magnetic_order": "antiferromagnetic"}, "notes_on_the_results": {"notes": ["By Löwdin's projections, As's p orbital along the axis of Vzz holds 1.45 electrons, and the two across it 1.36 each on average. These counts move charge from anions to cations, so they compare only between sites with like neighbours, and to about 0.03 electron. In our tests an imbalance of under 0.2 electron followed the gradient poorly.", "At Ca, Mn and Fe, a coarser mesh of k-points may change the gradient by up to a quarter, or by 0.04 × 10²¹ V/m² where it is small.", "The gradients are those of the magnetic state, whose order, uneven filling of the orbitals or slight distortion can give a site a gradient or an asymmetry that the structure's symmetry forbids. Where it makes a site's atoms differ, the largest is given. Vzz runs from ±1.45 to 5.52 at As and from −0.39 to +0.99 at Ca. An NQR line leaves out the hyperfine field of that order, which would split it.", "Where the asymmetry is near 1, Vzz's sign and axis say little.", "The remaining notes are on the crystal's structure and ground state.", "In its magnetic order, a distortion strains the crystal by up to 1.8% and shifts atoms by up to 0.08 Å, which is averaged out in the structure that is given.", "The ground state's bands, in r²SCAN, touch or overlap only slightly, and that functional can close a real gap."]}, "run_times": {"this_property": ["r²SCAN single point with electric field gradients, 2 runs (20 atoms, spin-polarised): 89 s (240 k-points) and 2.1 min (450 k-points) on 16 vCPUs (AMD EPYC).", "r²SCAN single point (20 atoms, 240 k-points, spin-polarised): 97 s on 16 vCPUs (AMD EPYC).", "Together these used 83 vCPU-minutes."]}}